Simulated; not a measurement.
{"formula": "ZrNbCu2Sn4", "space_group": "P4mm", "property": "plasma frequency and Fermi velocity", "method": {"name": "r²SCAN", "program": "The DFT code and BoltzTraP2 26.3.1", "known_error": "In our tests on 28 metals, its plasma frequencies missed the measured ones by 13% in the median and were mostly too high, most of all in the magnets Fe and FeSn, at 1.7 and 2.6 times the measured."}, "notes": ["BoltzTraP2 interpolated the bands from 324 irreducible k-points. The sums over the Fermi surface are at 300 K, without spin–orbit coupling. The plasma frequency is Drude's, unscreened. All electrons are taken to have one mean free path λ, which isn't calculated. Correlations that make electrons heavier are left out.", "The remaining notes are on the crystal's structure and ground state.", "r²SCAN puts grey tin, the reference for Sn, about 0.1 eV per atom too far below white tin, the metal (against the real difference in Mehl et al., arXiv:2010.07168). So a metal's formation energy can be about 0.1 eV too high for each Sn atom, as our fit to measured intermetallics also finds, with a wide scatter. That changes its energy above the hull only where elemental Sn is a competing phase."], "structure": {"cell": {"a": 4.088, "c": 9.271}, "sites": [["Zr", "1a", 0, 0, 0], ["Nb", "1b", 0.5, 0.5, 0.4866], ["Cu", "2c", 0.5, 0, 0.7404], ["Sn", "1a", 0, 0, 0.5664], ["Sn", "1b", 0.5, 0.5, 0.9156], ["Sn", "2c", 0.5, 0, 0.2501]], "relaxed_in": "r²SCAN", "starting_structure": "a calculated one from the Open Quantum Materials Database"}, "values": {"plasma_frequency_eV": 2.5, "rms_fermi_velocity_1e5_m_per_s": 4.45, "resistivity_times_mean_free_path_1e-16_ohm_m2": 37.1, "lowest_plasma_frequency_eV": 1.67, "highest_plasma_frequency_eV": 2.83, "resistivity_times_mean_free_path_along_best_axis_1e-16_ohm_m2": 29.5, "resistivity_times_mean_free_path_along_worst_axis_1e-16_ohm_m2": 76.6}, "ground_state": {"method": "r²SCAN", "program": "dft", "energy_above_hull_meV_per_atom": 46, "magnetic_order": "none"}, "notes_on_the_results": {"notes": ["The plasma frequency is 2.83 eV in the ab plane and 1.67 along c, with a root mean square of 2.50. On their own k-mesh, these sums have 0.23 states per eV and atom at the Fermi level.", "The resistivity times λ is 29.5 × 10⁻¹⁶ Ω m² in the ab plane and 76.6 along c, with a harmonic mean of 37.1."]}, "run_times": {"this_property": ["r²SCAN single point with band energies, 2 runs (8 atoms, 294 k-points): 20 s (bands at 60 k-points) and 29 s (bands at 135 k-points) on 4 vCPUs (AMD EPYC).", "r²SCAN single point with band energies, 3 runs (8 atoms, 294 k-points): from 14 s (bands at 324 k-points) to 22 s (bands at 320 k-points) on 16 vCPUs (AMD EPYC), summing to 55 s.", "BoltzTraP2, band interpolation and Boltzmann transport, 3 runs (8 atoms, 4 bands): from 3 s (60 irreducible k-points) to 4 s (324 irreducible k-points) on 4 vCPUs (AMD EPYC), summing to 10 s.", "Together these used 19 vCPU-minutes."]}}